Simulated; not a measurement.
{"formula": "Ag(AsF6)F", "space_group": "Pnma", "property": "altermagnetism and spin splitting", "method": {"name": "r²SCAN", "program": "dft", "known_error": "Its classing of a given order agreed with a second analysis for all 137 antiferromagnets in our tests, so it is as sure as the calculated order and structure."}, "notes": ["The remaining notes are on the crystal's structure and ground state.", "r²SCAN can choose the wrong magnetic order, or give one to a crystal that really has none."], "caution": "The crystal's structure or ground state is in some doubt; see the notes after the results.", "structure": {"cell": {"a": 7.645, "b": 7.052, "c": 9.775}, "sites": [["Ag", "4c", 0.1367, 0.25, 0.2425], ["As", "4c", 0.3053, 0.25, 0.5601], ["F", "4c", 0.0134, 0.25, 0.0164], ["F", "4c", 0.1035, 0.25, 0.6334], ["F", "4c", 0.3899, 0.25, 0.1839], ["F", "8d", 0.1215, 0.5747, 0.1718], ["F", "8d", 0.2397, 0.0771, 0.4412]], "relaxed_in": "r²SCAN", "starting_structure": "a measured one from the Crystallography Open Database"}, "values": {"is_altermagnet": false, "largest_spin_moment_within_a_sphere_μB": 0.47, "best_other_order_less_best_altermagnet_meV_per_magnetic_atom": -1.0}, "ground_state": {"method": "r²SCAN", "program": "dft", "energy_above_hull_meV_per_atom": 0, "magnetic_order": "antiferromagnetic"}, "notes_on_the_results": {"notes": ["In the calculated order, spins are opposed in all of the Ag–Ag pairs at 3.83 Å. The real crystal's pattern can be another.", "It isn't an altermagnet, since an inversion takes one spin's atoms to the other's, which makes the two spins' bands the same at every k-point. Of the orders that were searched, the best altermagnet lies 1 meV per Ag higher. That compares the best order of each sort on the structure and k-points of the search's rougher runs, and so leaves out what each gains by relaxing.", "The remaining notes are on the crystal's structure and ground state.", "Without a U, the gap in r²SCAN of a compound with moments on an open d shell can be several times too narrow."]}}